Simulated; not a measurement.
{"formula": "Al2SiO5", "space_group": "P-1", "property": "point defect", "of": {"defect": "V on Al's site", "site": ["Al", "2i", 0.4504, 0.7028, 0.6988]}, "method": {"name": "HSE06 supercell at one k-point, with the atoms relaxed from where r²SCAN left them after a search in PBEsol, and corrected for its size, with r²SCAN's changes of energy in a larger supercell of 224 atoms", "program": "VASP 6.6.1, with our DFT code for the band gap and the permittivities, and pydefect 0.10.1 for the correction", "known_error": "Twelve levels of V to Ni in five semiconductors, none an oxide or halide, lay 0.2 eV too near the valence band on average and up to 0.75; those tests had no larger supercell and no relaxation in the hybrid."}, "notes": ["Only the nearest neighbours are listed, so longer bonds may be left out. An element's sites are numbered in the order in which the structure lists them.", "The remaining notes are on the crystal's structure and ground state.", "The gap in r²SCAN is typically 20 to 30% too narrow, by our tests."], "caution": "Some of these results are doubtful; see the notes after them.", "values": {"host_band_gap_eV": 7.72, "stable_charges": [2, 1, 0, -1], "transition_levels": [{"charges": "+2/+1", "above_valence_band_eV": 0.6, "below_conduction_band_eV": 7.12}, {"charges": "+1/0", "above_valence_band_eV": 2.17, "below_conduction_band_eV": 5.54}, {"charges": "0/-1", "above_valence_band_eV": 4.9, "below_conduction_band_eV": 2.81}], "capture_of_a_carrier": {"charge_before": -1, "captures": "hole", "zero_phonon_line_eV": 4.9, "relaxation_energy_eV": 1.1, "mean_phonon_energy_meV": 97, "huang_rhys_factor": 11.3, "classical_barrier_to_nonradiative_capture_eV": 3.28, "emission_peak_if_radiative_eV": 3.8, "emission_width_at_300_K_eV": 0.79}}, "structure": {"cell": {"a": 5.572, "b": 7.126, "c": 7.851, "alpha": 74, "beta": 89.98, "gamma": 78.88}, "sites": [["Al", "2i", 0.042, 0.3246, 0.296], ["Al", "2i", 0.1405, 0.9004, 0.3864], ["Al", "2i", 0.3357, 0.1115, 0.083], ["Al", "2i", 0.4504, 0.7028, 0.6988], ["Si", "2i", 0.2065, 0.7037, 0.065], ["Si", "2i", 0.3106, 0.2912, 0.6684], ["O", "2i", 0.0344, 0.2911, 0.0533], ["O", "2i", 0.0711, 0.2823, 0.5547], ["O", "2i", 0.1392, 0.8785, 0.6307], ["O", "2i", 0.1669, 0.8914, 0.1524], ["O", "2i", 0.2558, 0.4983, 0.2309], ["O", "2i", 0.2555, 0.501, 0.7249], ["O", "2i", 0.3192, 0.1223, 0.3151], ["O", "2i", 0.3711, 0.1094, 0.8532], ["O", "2i", 0.4352, 0.7167, 0.9354], ["O", "2i", 0.4549, 0.7249, 0.4546]], "relaxed_in": "r²SCAN", "starting_structure": "a measured one from the Crystallography Open Database"}, "ground_state": {"method": "r²SCAN", "program": "our DFT code", "energy_above_hull_meV_per_atom": 0, "magnetic_order": "none"}, "notes_on_the_results": {"notes": ["Charges from +2 to −4 were calculated, in a supercell of 96 atoms whose images lie 9.6 Å apart. There, at one mean-value k-point, away from Γ, VASP relaxed 208 defect structures with PBEsol, and then, with r²SCAN, the best at each charge that the defect held. A relaxation stops, often at its first step in the second functional, once it is predicted to gain under 4 meV more in the first or 8 meV in the second, and that gain is counted. One that runs out of steps may have up to 50 meV left. The size correction (after Kumagai and Oba) uses a static permittivity of 7.7 to 8.3 by axis. Each of three sites of Al had its own search through the charges. The numbers here are for the site Al4, on which the defect costs least in r²SCAN, to within 0.05 eV, at a charge of 0. Of the four sites that Al has, only three were calculated.", "VASP then relaxed the perfect cell and eight of the defect's structures in HSE06, on the same lattice. The perfect cell's atoms moved by up to 0.01 Å, which gained 0.01 eV, and the defect's structures were given the same moves beforehand. The valence-band top is the perfect cell's highest level, moved by r²SCAN's step from its k-point to the true top. The gap of 7.72 eV is HSE06's by our DFT code on r²SCAN's structure, plus the 0.02 eV by which relaxing widened it at the cell's k-point.", "With r²SCAN, VASP also relaxed the states that are stable or nearly so in a larger supercell, of 224 atoms whose images lie 13.2 Å apart, and corrected them likewise. That changed their energies by 0.00 eV at +2, −0.02 eV at +1, 0.00 eV at 0 and +0.02 eV at −1. HSE06 wasn't run in that cell, and its energies at those charges are given the same changes.", "As the Fermi level rises through the gap, the defect's charge goes from +2 to +1, then 0, then −1. (+2/+1) lies 0.60 eV above the valence-band top and 7.12 eV below the conduction-band bottom. (+1/0) lies 2.17 eV above the valence-band top and 5.54 eV below the conduction-band bottom. (0/−1) lies 4.90 eV above the valence-band top and 2.81 eV below the conduction-band bottom.", "Counting from the valence-band top, the study from r²SCAN's energies, in HSE06's gap of 7.70 eV on r²SCAN's structure, has (+2/+1) at 1.25 eV; (+1/0) at 2.66 eV; (0/−1) at 5.08 eV.", "At a charge of +2, it has 6 O at 1.77 to 1.96 Å, where Al had 6 O at 1.88 to 1.94 Å. At a charge of +1, with one unpaired electron and 95% of the atoms' spin on one V, it has 6 O at 1.90 to 1.94 Å, where Al had 6 O at 1.88 to 1.94 Å. At a charge of 0, with two unpaired electrons and 97% of the atoms' spin on one V, it has 6 O at 1.95 to 2.03 Å, where Al had 6 O at 1.88 to 1.94 Å. At a charge of −1, with three unpaired electrons and 98% of the atoms' spin on one V, it has 6 O at 2.04 to 2.09 Å, where Al had 6 O at 1.88 to 1.94 Å.", "The defect's own relaxation in HSE06 gained 0.04 eV at +2, 0.01 eV at +1, 0.01 eV at 0, 0.01 eV at −1, 0.08 eV at −2, 0.03 eV at −3 and 0.02 eV at −4.", "At a charge of −1 the defect can capture a hole from the valence-band top, which frees 4.90 eV. The atoms then move, by 1.0 amu^½ Å in mass-weighted distance, and give 1.10 eV to phonons, so the emission peaks at 3.80 eV. Of that relaxation, 0.45 eV is the correction for the cell's size, mostly for the ions' polarisation beyond it. The motion and its forces are only those within the cell. By the forces that set off that motion, the phonons' mean energy is 97 meV, and so the Huang–Rhys factor is 11. That makes the band 0.77 eV wide at half its height in the cold, and 0.79 eV at 300 K. The two states' parabolas cross 3.3 eV up, which is the classical barrier to capture without light. Any error in HSE06's gap passes into these energies. Stiff modes rule the phonons' mean energy, so the Huang–Rhys factor is a lower bound. This isn't the light of a transition within V's own d or f shells, which wasn't calculated. In our one test, HSE06 put the emission of C in GaN 0.6 eV too low.", "At a charge of −4 at least one starting structure didn't settle, or rearranged the whole cell, and is left out. Where V has a partly filled d or f shell, its levels are less sure, since its starting structures and spins come from semilocal functionals, and a hybrid too can misplace such a shell.", "The levels on the other sites are only for information, and are from r²SCAN's energies in the first supercell, counted from HSE06's valence-band top. On Al3 it costs 0.27 eV more in mid-gap, and has (+2/+1) at 1.29 eV; (+1/0) at 2.88 eV; (0/−1) at 5.22 eV. On Al1 it costs 0.19 eV more in mid-gap, and has (+2/+1) at 1.10 eV; (+1/0) at 2.80 eV; (0/−1) at 5.09 eV.", "HSE06 often makes so wide a gap too narrow, by a few tenths of an eV or, in the widest, by over 2 eV, so levels may lie further from one edge or both than is given, and one just inside the true gap may be missed."]}, "run_times": {"this_property": ["Our DFT code, r²SCAN single point (32 atoms, 36 k-points): 6 s on 16 vCPUs (AMD EPYC).", "Our DFT code, HSE06 single point with band energies (32 atoms, 24 k-points, bands at 5 k-points): 2.2 min on 16 vCPUs (AMD EPYC).", "Our DFT code, r²SCAN single point with band energies (32 atoms, 72 k-points, bands at 4 k-points): 13 s on 16 vCPUs (AMD EPYC).", "Our DFT code, r²SCAN DFPT Γ-point phonons, permittivity and Born charges with their ground state (32 atoms, 36 k-points, further k-points of its own for the field's response): 88 s on 16 vCPUs (AMD EPYC).", "pydefect, finite-size charge corrections, 195 runs: 2 to 4 s each on 4 vCPUs, summing to 7.4 min.", "Its runs, timed or not, include those on the perfect crystal, and the semilocal search for the defect's structures."]}}